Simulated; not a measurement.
{"step": "CCHCHCC* → CHCHC* + C2*", "face": "Al₃Sc(111)", "about": "Part of a network of reactions for the thermal atomic layer deposition of Al3Sc on itself. The slab was cut from the crystal at rev-vdW-DF2's lattice (a = 4.094 Å), and is 7.3 Å thick, with its lowest 50% of atoms held and Al and Sc outermost. In rev-vdW-DF2 it had the lowest surface energy of 9 endings of 5 low-index faces that aren't polar, each in its smallest cell, at chemical potentials midway between those of the film's equilibria with its two neighbouring solids. In rev-vdW-DF2's tests of this slab with Cl, CO and an adatom, a finer k-mesh than the energies' moved an energy of adsorption by up to 0.03 eV (2.3%), a wider cell (where the site was the same) by 0.04 eV (2.8%), and more held layers by 0.11 eV (7.6%), where the percentages are of those energies' mean size.", "method": "Plane-wave PAW DFT in our DFT code. rev-vdW-DF2 made the structures and vibrations, from starts that learned potentials proposed, and r²SCAN+rVV10, optB88-vdW and RPBE are single points on those structures. optB88-vdW is close kin to rev-vdW-DF2, so their agreement shows little, and RPBE has no dispersion, so it binds large fragments too weakly. A star marks what is adsorbed. Each fragment is alone in its cell on a clean face, where a film that grows is crowded and rough. Energies are electronic, with no zero-point energy unless they say so. The slab is Al48Sc16, with its lowest 32 atoms held, in a cell of 1.16 nm² by 22.5 Å, with a dipole correction. Its k-mesh is 2×2 shifted for structures and 3×3 shifted for energies, which are extrapolated from a Gaussian smearing of 0.2 eV. Each energy had a search for lower electronic states. rev-vdW-DF2's also tested for a magnet, and the other methods have spin only where it found one. Wavenumbers are with the slab held still, so by the reduced mass the stretch of a bond to one of its atoms is too low, by up to about half where that atom is much the lighter. Reactants and products are each at their lowest found, and apart, from runs that aren't among those timed here. Atoms count as bonded within 1.22 times the sum of their covalent radii plus 0.1 Å, and hollows of different stacking aren't told apart.", "search": "The learned potential PET-MAD began 18 scans and 40 guesses with the bonds half made, and refined the lowest, which it also tried at 24 other places. Another learned potential climbed from 32 copies of the lowest tops. DFT tried 4 of the lowest paths, and a lower one may exist. Moves between sites and conformers are taken to be faster than the step. One calculator jumped between all these structures, which is the likely cause of any warning on its trajectory's energy.", "known_errors": ["Against 15 barriers of small molecules on Ru, Rh, Ir and NiAl, derived from measurements (three are those of functionals that match molecular beams, one of them RPBE), the mean absolute error was 0.41 eV (46% of the mean size) in rev-vdW-DF2, 0.50 (55%) in r²SCAN+rVV10, 0.35 (39%) in optB88-vdW and 0.16 (18%) in RPBE. On average rev-vdW-DF2 put the 7 from the gas 0.56 eV (77%) too low, the 5 splittings on the surface 0.29 eV (31%) too low and the 3 recombinations 0.28 eV (22%) too high. In rev-vdW-DF2, 29 differences between them of over 0.2 eV (0.87 on average) were 58% off, and 86% had the right sign. So rev-vdW-DF2 missed our pass mark (0.2 eV and 25%, with differences under 50% off and 85% right in sign). RPBE met it. Trends between faces are barely tested. No measured case had a halogen, a precursor or a large ligand, or was on Mo or a silicide.", "A random 162 steps were searched again on PET-MAD alone, about three times as hard and from another seed. In rev-vdW-DF2 its top was over 0.1 eV lower (about 14% of a typical barrier) in 24, and that much higher in 11. Only 10 of the lower ones were converged saddles that lead to the products, and those were at most 0.5 eV lower.", "As a test of the program alone, VASP made r²SCAN+rVV10 single points on the same structures for 1099 steps of smaller fragments without spin. Its barriers differed from our DFT code's by a mean 0.004 eV (0.6% of their mean size), and by at most 0.03."], "outcome": "The top is a saddle that was converged on DFT's forces, with a negative curvature along its mode. DFT relaxations from its two sides gave the structures before and after it. Those could stop at 0.05 eV/Å, so either may be a shelf and no true minimum.", "top_above_the_reactants_eV": {"rev-vdW-DF2": 0.94, "r²SCAN+rVV10": 1.05, "optB88-vdW": 0.87, "RPBE": 1.38, "range": "0.51 eV, 48% of their mean size (0.18 eV without RPBE)"}, "reaction_energy_eV": {"rev-vdW-DF2": -0.11, "r²SCAN+rVV10": -0.17, "optB88-vdW": -0.18, "RPBE": 0.28, "range": "0.46 eV, 249% of their mean size (0.07 eV without RPBE)", "signs": "differ, but only by RPBE's"}, "rates": {"about": "By transition-state theory, at kT/h over the highest in free energy of the top and the two sides, with no tunnelling, diffusion or count of equivalent paths. Where two fragments meet, a constant is per site, and is to be multiplied by both coverages. The adsorbate's atoms vibrate harmonically on a rigid slab, with imaginary modes and those under 50 cm⁻¹ raised to that, which understates the entropy of what is loosely bound.", "°C": [200, 300, 400], "forward": {"rev-vdW-DF2_zero_point_change_to_the_top_eV": -0.07, "rev-vdW-DF2_prefactor_over_the_top_at_300_°C_per_s": "1.1e+12", "log10_rate_constant_per_s": {"rev-vdW-DF2": [2.8, 4.4, 5.5], "r²SCAN+rVV10": [1.6, 3.5, 4.7], "optB88-vdW": [3.6, 5.1, 6.1], "RPBE": [-1.9, 0.6, 2.3], "range": [5.5, 4.5, 3.8], "range_without_RPBE": [2.0, 1.6, 1.4]}}, "backward": {"rev-vdW-DF2_zero_point_change_to_the_top_eV": -0.01, "rev-vdW-DF2_prefactor_over_the_top_at_300_°C_per_s": "5.1e+12", "log10_rate_constant_per_s": {"rev-vdW-DF2": [1.6, 3.6, 5.0], "r²SCAN+rVV10": [-0.2, 2.1, 3.7], "optB88-vdW": [1.7, 3.6, 5.0], "RPBE": [1.1, 3.2, 4.6], "range": [1.9, 1.5, 1.3], "range_without_RPBE": [1.9, 1.5, 1.3]}}}, "in_rev-vdW-DF2": {"apart": {"CCHCHCC*": "C to 2 Al and 1 Sc (×2); C to 1 Al", "CHCHC*": "C to 2 Al and 1 Sc; C to 1 Sc; C to 1 Al and 1 Sc", "C2*": "C to 2 Al and 2 Sc (×2)"}, "along_the_path": {"before": {"eV_against_the_top_on_the_structures_mesh": -0.8, "parting_C2–C3_Å": 1.43, "bonded": "C to 2 Al and 1 Sc (×3); C to 1 Sc (×2)"}, "top": {"eV_against_the_top_on_the_structures_mesh": 0.0, "parting_C2–C3_Å": 1.93, "bonded": "C to 2 Al and 2 Sc (×2); C to 1 Al and 1 Sc; C to 1 Sc; C to 2 Al and 1 Sc"}, "after": {"eV_against_the_top_on_the_structures_mesh": -0.39, "parting_C2–C3_Å": 2.74, "bonded": "C to 2 Al and 2 Sc (×2); C to 1 Al and 1 Sc; C to 1 Sc; C to 2 Al and 1 Sc"}}, "at_the_top": {"bonds_to_the_slab_Å": {"C1–Al(s)": [2.05, 2.06], "C1–Sc(s)": [2.22, 2.64], "C2–Al(s)": [2.04, 2.14], "C2–Sc(s)": [2.17, 2.54], "C3–Al(s)": [2.03], "C3–Sc(s)": [2.54], "C5–Sc(s)": [2.38], "C7–Al(s)": [2.0, 2.0], "C7–Sc(s)": [2.27]}, "own_bonds_Å": {"C1–C2": 1.39, "C2–C3": 1.93, "C3–H4": 1.1, "C3–C5": 1.45, "C5–H6": 1.1, "C5–C7": 1.4}, "bader_charge_e": -4.91, "bader_charges_e": {"C1": -1.47, "C2": -1.21, "C3": -0.62, "H4": 0.04, "C5": -0.1, "H6": 0.03, "C7": -1.58}, "work_function_eV": {"clean": 4.43, "with_it": 4.26}, "d_band_centre_of_the_bonded_atoms_when_clean_eV": 1.94, "largest_move_of_a_slab_atom_Å": 0.94, "wavenumbers_cm-1": "246i 213 284 318 350 388 410 434 479 530 554 681 834 910 1032 1137 1191 1210 1337 2941 3026", "structure_Å": "C1 0.00 0.00 0.39; C2 1.39 -0.05 0.29; C3 2.47 0.43 1.82; H4 1.75 0.14 2.60; C5 3.81 -0.08 2.02; H6 3.92 -0.75 2.89; C7 4.90 0.12 1.16; Sc(s) 0.73 0.68 -2.05; Sc(s) -2.00 -0.81 -0.14; Al(s) 0.61 -1.85 -0.28; Al(s) -0.85 1.86 0.23; Sc(s) 3.34 -0.85 -0.19; Al(s) 2.01 1.98 0.58; Al(s) 6.49 -0.77 0.34; Al(s) 5.07 1.67 -0.10"}}, "doubts": ["Some of these results are doubtful; see the notes after them."], "notes_on_the_results": {"doubts": ["C2* moves an atom of the slab by 0.87 Å, so it doesn't simply lie on the face as that was cut.", "The top moves an atom of the slab by 0.94 Å, so it doesn't simply lie on the face as that was cut."]}, "run_times": ["a search for a fragment's poses with the learned potential PET-MAD (71 atoms): 752 s on 16 vCPUs (AMD EPYC).", "a search for a step's saddles with the learned potential PET-MAD (71 atoms): 890 s on 16 vCPUs (AMD EPYC).", "rev-vdW-DF2 search for a saddle and its ends in our DFT code, with the learned potential PET-MAD choosing the steps, 2 runs (71 atoms): 290 to 664 s each on 16 vCPUs (AMD EPYC).", "rev-vdW-DF2 relaxation of a slab in our DFT code (64 atoms): 17 s on 16 vCPUs (AMD EPYC).", "rev-vdW-DF2 single point on a slab in our DFT code, with a search for lower electronic states, 3 runs (64 to 71 atoms): 12 to 210 s each on 16 vCPUs (AMD EPYC).", "r²SCAN+rVV10 single point on a slab in our DFT code, with a search for lower electronic states, 2 runs (64 to 71 atoms): 69 to 122 s each on 16 vCPUs (AMD EPYC).", "optB88-vdW single point on a slab in our DFT code, with a search for lower electronic states, 2 runs (64 to 71 atoms): 29 to 38 s each on 16 vCPUs (AMD EPYC).", "RPBE single point on a slab in our DFT code, with a search for lower electronic states, 2 runs (64 to 71 atoms): 16 to 25 s each on 16 vCPUs (AMD EPYC).", "searches for saddles and their ends with a learned potential, and not DFT (71 atoms): 15 s on one shared H100.", "rev-vdW-DF2 force constants of an adsorbate by finite differences in our DFT code, 2 runs (71 atoms): 233 to 327 s each on 16 vCPUs (AMD EPYC)."]}